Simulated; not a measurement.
{"formula": "Sc4FeCo", "space_group": "P4/mmm", "property": "optical response and colour of a metal", "method": {"name": "r²SCAN", "program": "dft", "known_error": "In our tests on 21 metals, its reflectance near 633 nm missed the measured one by 4 percentage points in the median, but by 19 to 28 in copper, TiN and AuAl₂, and in an earlier test by 38 in VN."}, "notes": ["The spectrum is that of independent particles, without local fields or spin–orbit coupling. The free electrons' damping isn't calculated, but taken as 0.1 eV. The transitions between bands are smeared by 0.1 eV, and their lifetimes, which would smooth peaks and dips, are left out.", "A reflectance is a flat surface's at normal incidence, and the colour is that of its mirror reflection in daylight. They and ε are means over polarisations. The film is free-standing and has that mean ε, and the sunlight is AM1.5G. The sphere is far smaller than the wavelength, and a value for a range is a mean over photon energy. The dip is the lowest clear local minimum from 390 to 750 nm, and its place is only rough.", "These are the figures of the magnetic order that is given, and can change much with that order. The plasma energy and colour can be far off if the moments are false.", "The lowest plasmon is taken as the first energy at which ε₁ rises through zero with an ε₂ under 2, or under 5 if that zero is sharp. The strongest peak of energy loss can lie far higher. Over 8 eV ε₁ often grazes zero, so the plasmon can be many eV wide, and another zero could have counted. Its energy hasn't been tested against measurement.", "The remaining notes are on the crystal's structure and ground state.", "r²SCAN puts the magnetic metals Cr, Fe and Co too low in energy beside many of their compounds, so one that has been made can seem unstable, most of all where that element is among its competing phases.", "r²SCAN can give a metal moments that are too large, or that the real one lacks, and can choose the wrong order."], "structure": {"cell": {"a": 3.194, "c": 11.423}, "sites": [["Sc", "2g", 0, 0, 0.3677], ["Sc", "2h", 0.5, 0.5, 0.1347], ["Fe", "1a", 0, 0, 0], ["Co", "1d", 0.5, 0.5, 0.5]], "relaxed_in": "r²SCAN", "starting_structure": "a calculated one from the Alexandria database"}, "values": {"unscreened_plasma_energy_of_free_electrons_eV": 3.45, "least_unscreened_plasma_energy_over_polarisations_eV": 3.08, "polarisation_of_plasmon_and_onset": "across c", "lowest_plasmon_eV": 12.78, "interband_onset_eV": null, "reflectance_percent": {"450 nm": 44, "550 nm": 45, "633 nm": 54, "650 nm": 56}, "permittivity_at_633_nm": {"ε1": -3.0, "ε2": 16}, "dip_in_reflectance": {"wavelength_nm": 410, "reflectance_percent": 42}, "interband_ε2": {"0.5 eV": 19, "0.75 eV": 27, "1 eV": 27, "1.25 eV": 21, "1.5 eV": 25, "2 eV": 14, "3 eV": 11, "5 eV": 7.1}, "plasmonic_quality_−ε1/ε2_at_633_nm": 0.2, "colour_CIELAB": {"L*": 74, "a*": 4, "b*": 3, "C*": 5}, "sunlight_absorbed_by_an_opaque_piece_percent": 48, "daylight_through_a_10_nm_film_percent": 32, "width_of_hyperbolic_range_eV": 0.0, "absorption_of_a_small_sphere_in_water_um2_per_um3": {"400 to 700 nm": 18, "700 to 1350 nm": 5.4}, "mean_interband_ε2_from_800_to_2500_nm": 24}, "ground_state": {"method": "r²SCAN", "program": "dft", "energy_above_hull_meV_per_atom": 45, "magnetic_order": "ferromagnetic"}, "notes_on_the_results": {"notes": ["The free electrons' plasma energy is 3.45 eV (3.6 across c and 3.1 along c). The plasmon is given for light polarised across c, where the crystal conducts best. That polarisation's ε₁ first rises through zero at 0.65 eV, but with an ε₂ of 18 that is too damped to count as a plasmon. The lowest zero that is sharp, or has little loss, is the plasmon at 12.78 eV. By axis, the lowest plasmons are: none under 8 eV (a zero at 0.65 eV is too damped) across c and 7.35 eV (a zero at 0.45 eV is too damped) along c.", "Up to 8 eV, the mean ε₂ of the transitions between bands has local peaks of 30 at 0.9 eV, 25 at 1.6 eV and 4.5 at 7.6 eV. For light polarised across c, the ε₂ of the transitions between bands is already over 1 at 0.3 eV, the lowest energy that is looked at, so no onset is given. A clear window, in which it stays under 1 just above the plasmon, is looked for only where the plasmon lies under 5 eV.", "At 633 nm, depending on the polarisation, it reflects 55% across c and 52% along c, a contrast of 3 points.", "The absorption of a small sphere of it in water has no strong, clear peak between 0.5 and 5 eV, but rises to 76 μm² per μm³ by 5 eV. The sphere's plasmon needs ε₁ near −3.5 and a small ε₂.", "From 3.91 eV to 4.32 eV, ε₁ is negative for one polarisation and positive for another, and that is the widest of several such stretches. But to count as hyperbolic it has to be larger in size than ε₂ in both, and no such range is 0.05 eV wide. Within that stretch it comes nearest at 4.05 eV, where ε is −2.0 + 12i across c and 1.3 + 8.3i along c."]}, "run_times": {"this_property": ["r²SCAN single point with independent-particle optics (6 atoms, 1,024 k-points, 107 bands, k·p interpolation between the k-points, spin-polarised): 3.2 min on 4 vCPUs (AMD EPYC)."]}}